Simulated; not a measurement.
{"series": "On surfaces of GaF₃, a metal atom takes 3 acac in exchange for the surface's halide", "what_changes": "the face or the site", "about": "These values are gathered from the members' own records, and the series may have further members that aren't given here. A pair of members is compared in the methods that have both. The methods disagree on it if two put it in opposite orders, each by more than any stated margin, and it's otherwise too close to tell if one is within that margin. Signs are counted likewise. A percentage is null where the mean size is within the margin. Agreement between methods doesn't show that they're right.", "quantities": [{"quantity": "the energy to take up the last ligand from its acid, in eV", "methods_and_checks": ["A model of a step in thermal atomic layer etching. Materials and reagents are varied systematically, so this pair needn't be a known or workable etch. Each value is the energy of its equation's right side less the left, so a large positive one is a very unfavourable step. What isn't in square brackets is a gas. Each gas is the one written molecule, though some would condense or form dimers, as those of Al and Ga do strongly. Plane-wave PAW DFT, with no zero-point terms. Learned potentials proposed the structures, r²SCAN+rVV10 converged them, and any other method is a single point on those. RPBE has no dispersion term, so can put a state that dispersion binds, as it does a large adsorbed molecule, far too high. This sort missed our check against the temperatures at which chlorosilanes and TiCl₄ begin to etch fluoride powders, which tests only an order. Over 17 cases, the energy of an atom's whole removal from one flat face in r²SCAN+rVV10 put 28 of 38 like pairs (74%) in the measured order, where the mark was 75% and chance gives 50%. Those cases rest on seven slabs, and no other ligand or sort of surface was tested. With two or more ligands on the atom, one search alone can miss a far lower form. "], "members": [{"member": "GaF₃(01-12) at its fivefold site", "note": "[Ga with 2 acac] + Hacac → [Ga with 3 acac] + HF. acac is acetylacetonate. By a learned potential, the surface with 3 acac on its Ga atom and 3 F fewer is metastable by about 2.9 eV.", "r²SCAN+rVV10": 1.12, "HSE06-D3(BJ)": 1.07, "rev-vdW-DF2": 0.93, "RPBE": 1.57, "ωB97M-V": 0.98}, {"member": "GaF₃(01-12) at its sixfold site", "note": "[Ga with 2 acac] + Hacac → [Ga with 3 acac] + HF. With 3 acac, the Ga atom has moved 2.1 Å from its site, and is already partly removed. acac is acetylacetonate. By a learned potential, the surface with 3 acac on its Ga atom and 3 F fewer is metastable by about 2.1 eV. Its own record lists a doubt.", "r²SCAN+rVV10": 1.12, "HSE06-D3(BJ)": 0.9, "rev-vdW-DF2": 1.06, "RPBE": 1.37, "ωB97M-V": 0.99}, {"member": "GaF₃(01-12) with one added GaF₃ unit", "note": "[Ga with 2 acac] + Hacac → [Ga with 3 acac] + HF. acac is acetylacetonate.", "r²SCAN+rVV10": -0.13, "HSE06-D3(BJ)": 0.01, "rev-vdW-DF2": 0.15, "RPBE": 1.48, "ωB97M-V": -0.27}, {"member": "amorphous GaF₃", "note": "[Ga with 2 acac] + Hacac → [Ga with 3 acac] + HF. acac is acetylacetonate. By a learned potential, the surface with 2 acac on its Ga atom and 2 F fewer is metastable by about 0.3 eV. Its own record lists a doubt.", "r²SCAN+rVV10": 0.21, "HSE06-D3(BJ)": 0.15, "rev-vdW-DF2": 0.19, "RPBE": 1.27, "ωB97M-V": 0.02}], "agreement": {"margin": 0.03, "all methods but RPBE": {"on_each_member's_sign": {"agree": 2, "disagree": 1, "too_close_to_tell": 1}, "on_each_pair's_order": {"agree": 5, "disagree": 1}}, "all methods": {"on_each_member's_sign": {"agree": 2, "disagree": 1, "too_close_to_tell": 1}, "on_each_pair's_order": {"agree": 3, "disagree": 3}}, "HSE06-D3(BJ) against r²SCAN+rVV10": {"on_each_member's_sign": {"agree": 3, "disagree": 0, "too_close_to_tell": 1}, "on_each_pair's_order": {"agree": 5, "disagree": 0, "too_close_to_tell": 1}, "mean_difference": -0.0475, "mean_absolute_difference_as_percent_of_the_mean_size": 18.2, "mean_absolute_difference_in_changes_between_members_as_percent_of_their_mean_size": 23.4}, "rev-vdW-DF2 against r²SCAN+rVV10": {"on_each_member's_sign": {"agree": 3, "disagree": 1}, "on_each_pair's_order": {"agree": 5, "disagree": 0, "too_close_to_tell": 1}, "mean_difference": 0.0025, "mean_absolute_difference_as_percent_of_the_mean_size": 21.3, "mean_absolute_difference_in_changes_between_members_as_percent_of_their_mean_size": 31.1}, "ωB97M-V against r²SCAN+rVV10": {"on_each_member's_sign": {"agree": 3, "disagree": 0, "too_close_to_tell": 1}, "on_each_pair's_order": {"agree": 5, "disagree": 0, "too_close_to_tell": 1}, "mean_difference": -0.15, "mean_absolute_difference_as_percent_of_the_mean_size": 23.3, "mean_absolute_difference_in_changes_between_members_as_percent_of_their_mean_size": 3.9}, "RPBE against r²SCAN+rVV10": {"on_each_member's_sign": {"agree": 3, "disagree": 1}, "on_each_pair's_order": {"agree": 3, "disagree": 2, "too_close_to_tell": 1}, "mean_difference": 0.843, "mean_absolute_difference_as_percent_of_the_mean_size": 130.6, "mean_absolute_difference_in_changes_between_members_as_percent_of_their_mean_size": 100.6}}}, {"quantity": "the energy for the atom to leave with its ligands, in eV", "methods_and_checks": ["A model of a step in thermal atomic layer etching. Materials and reagents are varied systematically, so this pair needn't be a known or workable etch. Each value is the energy of its equation's right side less the left, so a large positive one is a very unfavourable step. What isn't in square brackets is a gas. Each gas is the one written molecule, though some would condense or form dimers, as those of Al and Ga do strongly. Plane-wave PAW DFT, with no zero-point terms. Learned potentials proposed the structures, r²SCAN+rVV10 converged them, and any other method is a single point on those. RPBE has no dispersion term, so can put a state that dispersion binds, as it does a large adsorbed molecule, far too high. This sort missed our check against the temperatures at which chlorosilanes and TiCl₄ begin to etch fluoride powders, which tests only an order. Over 17 cases, the energy of an atom's whole removal from one flat face in r²SCAN+rVV10 put 28 of 38 like pairs (74%) in the measured order, where the mark was 75% and chance gives 50%. Those cases rest on seven slabs, and no other ligand or sort of surface was tested. With two or more ligands on the atom, one search alone can miss a far lower form. "], "members": [{"member": "GaF₃(01-12) at its fivefold site", "note": "[Ga with 3 acac] → [vacancy] + Ga(acac)₃. By a learned potential, the surface with 3 acac on its Ga atom and 3 F fewer is metastable by about 2.9 eV. In r²SCAN+rVV10 the vacancy can heal by 1.1 eV.", "r²SCAN+rVV10": 3.5, "HSE06-D3(BJ)": 2.87, "rev-vdW-DF2": 2.54, "RPBE": -1.18, "ωB97M-V": 3.58}, {"member": "GaF₃(01-12) at its sixfold site", "note": "[Ga with 3 acac] → [vacancy] + Ga(acac)₃. With 3 acac, the Ga atom has moved 2.1 Å from its site, and is already partly removed. By a learned potential, the surface with 3 acac on its Ga atom and 3 F fewer is metastable by about 2.1 eV. In r²SCAN+rVV10 the vacancy can heal by 1.0 eV. Its own record lists a doubt.", "r²SCAN+rVV10": 3.97, "HSE06-D3(BJ)": 3.46, "rev-vdW-DF2": 2.86, "RPBE": -0.65, "ωB97M-V": 3.92}, {"member": "GaF₃(01-12) with one added GaF₃ unit", "note": "[Ga with 3 acac] → [vacancy] + Ga(acac)₃.", "r²SCAN+rVV10": 3.5, "HSE06-D3(BJ)": 3.04, "rev-vdW-DF2": 2.62, "RPBE": -0.53, "ωB97M-V": 3.55}, {"member": "amorphous GaF₃", "note": "[Ga with 3 acac] → [vacancy] + Ga(acac)₃. In r²SCAN+rVV10 the vacancy can heal by 0.1 eV. Its own record lists a doubt.", "r²SCAN+rVV10": 2.89, "HSE06-D3(BJ)": 2.58, "rev-vdW-DF2": 2.3, "RPBE": -0.61, "ωB97M-V": 3.01}], "agreement": {"margin": 0.03, "all methods but RPBE": {"on_each_member's_sign": {"agree": 4, "disagree": 0}, "on_each_pair's_order": {"agree": 5, "disagree": 0, "too_close_to_tell": 1}}, "all methods": {"on_each_member's_sign": {"agree": 0, "disagree": 4}, "on_each_pair's_order": {"agree": 2, "disagree": 3, "too_close_to_tell": 1}}, "HSE06-D3(BJ) against r²SCAN+rVV10": {"on_each_member's_sign": {"agree": 4, "disagree": 0}, "on_each_pair's_order": {"agree": 5, "disagree": 0, "too_close_to_tell": 1}, "mean_difference": -0.478, "mean_absolute_difference_as_percent_of_the_mean_size": 13.8, "mean_absolute_difference_in_changes_between_members_as_percent_of_their_mean_size": 31.2}, "rev-vdW-DF2 against r²SCAN+rVV10": {"on_each_member's_sign": {"agree": 4, "disagree": 0}, "on_each_pair's_order": {"agree": 5, "disagree": 0, "too_close_to_tell": 1}, "mean_difference": -0.885, "mean_absolute_difference_as_percent_of_the_mean_size": 25.5, "mean_absolute_difference_in_changes_between_members_as_percent_of_their_mean_size": 50.6}, "ωB97M-V against r²SCAN+rVV10": {"on_each_member's_sign": {"agree": 4, "disagree": 0}, "on_each_pair's_order": {"agree": 5, "disagree": 0, "too_close_to_tell": 1}, "mean_difference": 0.05, "mean_absolute_difference_as_percent_of_the_mean_size": 2.2, "mean_absolute_difference_in_changes_between_members_as_percent_of_their_mean_size": 16.7}, "RPBE against r²SCAN+rVV10": {"on_each_member's_sign": {"agree": 0, "disagree": 4}, "on_each_pair's_order": {"agree": 2, "disagree": 3, "too_close_to_tell": 1}, "mean_difference": -4.21, "mean_absolute_difference_as_percent_of_the_mean_size": 121.4, "mean_absolute_difference_in_changes_between_members_as_percent_of_their_mean_size": 127.5}}}, {"quantity": "the energy of the whole removal from this site, in eV", "methods_and_checks": ["A model of a step in thermal atomic layer etching. Materials and reagents are varied systematically, so this pair needn't be a known or workable etch. Each value is the energy of its equation's right side less the left, so a large positive one is a very unfavourable step. What isn't in square brackets is a gas. Each gas is the one written molecule, though some would condense or form dimers, as those of Al and Ga do strongly. Plane-wave PAW DFT, with no zero-point terms. Learned potentials proposed the structures, r²SCAN+rVV10 converged them, and any other method is a single point on those. RPBE has no dispersion term, so can put a state that dispersion binds, as it does a large adsorbed molecule, far too high. This sort missed our check against the temperatures at which chlorosilanes and TiCl₄ begin to etch fluoride powders, which tests only an order. Over 17 cases, the energy of an atom's whole removal from one flat face in r²SCAN+rVV10 put 28 of 38 like pairs (74%) in the measured order, where the mark was 75% and chance gives 50%. Those cases rest on seven slabs, and no other ligand or sort of surface was tested. With two or more ligands on the atom, one search alone can miss a far lower form. "], "members": [{"member": "GaF₃(01-12) at its fivefold site", "note": "[surface] + 3 Hacac → [vacancy] + Ga(acac)₃ + 3 HF. In r²SCAN+rVV10 the vacancy can heal by 1.1 eV.", "r²SCAN+rVV10": 3.48, "HSE06-D3(BJ)": 3.07, "rev-vdW-DF2": 2.83, "RPBE": 2.12, "ωB97M-V": 3.17}, {"member": "GaF₃(01-12) at its sixfold site", "note": "[surface] + 3 Hacac → [vacancy] + Ga(acac)₃ + 3 HF. In r²SCAN+rVV10 the vacancy can heal by 1.0 eV. Its own record lists a doubt.", "r²SCAN+rVV10": 3.39, "HSE06-D3(BJ)": 2.95, "rev-vdW-DF2": 2.72, "RPBE": 1.9, "ωB97M-V": 3.01}, {"member": "GaF₃(01-12) with one added GaF₃ unit", "note": "[surface] + 3 Hacac → [vacancy] + Ga(acac)₃ + 3 HF.", "r²SCAN+rVV10": 1.72, "HSE06-D3(BJ)": 1.33, "rev-vdW-DF2": 1.26, "RPBE": 0.78, "ωB97M-V": 1.43}, {"member": "amorphous GaF₃", "note": "[surface] + 3 Hacac → [vacancy] + Ga(acac)₃ + 3 HF. In r²SCAN+rVV10 the vacancy can heal by 0.1 eV. Its own record lists a doubt.", "r²SCAN+rVV10": 1.82, "HSE06-D3(BJ)": 1.62, "rev-vdW-DF2": 1.55, "RPBE": 1.52, "ωB97M-V": 1.61}], "agreement": {"margin": 0.03, "all methods but RPBE": {"on_each_member's_sign": {"agree": 4, "disagree": 0}, "on_each_pair's_order": {"agree": 6, "disagree": 0}}, "all methods": {"on_each_member's_sign": {"agree": 4, "disagree": 0}, "on_each_pair's_order": {"agree": 6, "disagree": 0}}, "HSE06-D3(BJ) against r²SCAN+rVV10": {"on_each_member's_sign": {"agree": 4, "disagree": 0}, "on_each_pair's_order": {"agree": 6, "disagree": 0}, "mean_difference": -0.36, "mean_absolute_difference_as_percent_of_the_mean_size": 13.8, "mean_absolute_difference_in_changes_between_members_as_percent_of_their_mean_size": 10.8}, "rev-vdW-DF2 against r²SCAN+rVV10": {"on_each_member's_sign": {"agree": 4, "disagree": 0}, "on_each_pair's_order": {"agree": 6, "disagree": 0}, "mean_difference": -0.512, "mean_absolute_difference_as_percent_of_the_mean_size": 19.7, "mean_absolute_difference_in_changes_between_members_as_percent_of_their_mean_size": 20.3}, "ωB97M-V against r²SCAN+rVV10": {"on_each_member's_sign": {"agree": 4, "disagree": 0}, "on_each_pair's_order": {"agree": 6, "disagree": 0}, "mean_difference": -0.298, "mean_absolute_difference_as_percent_of_the_mean_size": 11.4, "mean_absolute_difference_in_changes_between_members_as_percent_of_their_mean_size": 7.7}, "RPBE against r²SCAN+rVV10": {"on_each_member's_sign": {"agree": 4, "disagree": 0}, "on_each_pair's_order": {"agree": 6, "disagree": 0}, "mean_difference": -1.02, "mean_absolute_difference_as_percent_of_the_mean_size": 39.3, "mean_absolute_difference_in_changes_between_members_as_percent_of_their_mean_size": 58.2}}}, {"quantity": "the energy to take up the last ligand from another reagent, in eV", "methods_and_checks": ["A model of a step in thermal atomic layer etching. Materials and reagents are varied systematically, so this pair needn't be a known or workable etch. Each value is the energy of its equation's right side less the left, so a large positive one is a very unfavourable step. What isn't in square brackets is a gas. Each gas is the one written molecule, though some would condense or form dimers, as those of Al and Ga do strongly. Plane-wave PAW DFT, with no zero-point terms. Learned potentials proposed the structures, r²SCAN+rVV10 converged them, and any other method is a single point on those. RPBE has no dispersion term, so can put a state that dispersion binds, as it does a large adsorbed molecule, far too high. This sort missed our check against the temperatures at which chlorosilanes and TiCl₄ begin to etch fluoride powders, which tests only an order. Over 17 cases, the energy of an atom's whole removal from one flat face in r²SCAN+rVV10 put 28 of 38 like pairs (74%) in the measured order, where the mark was 75% and chance gives 50%. Those cases rest on seven slabs, and no other ligand or sort of surface was tested. With two or more ligands on the atom, one search alone can miss a far lower form. "], "members": [{"member": "GaF₃(01-12) at its fivefold site", "note": "[Ga with 2 acac] + Sn(acac)₂ → [Ga with 3 acac] + SnF(acac). By a learned potential, the surface with 3 acac on its Ga atom and 3 F fewer is metastable by about 2.9 eV.", "r²SCAN+rVV10": 0.89, "HSE06-D3(BJ)": 0.84, "rev-vdW-DF2": 0.67, "RPBE": 1.01, "ωB97M-V": 0.83}, {"member": "GaF₃(01-12) at its sixfold site", "note": "[Ga with 2 acac] + Sn(acac)₂ → [Ga with 3 acac] + SnF(acac). With 3 acac, the Ga atom has moved 2.1 Å from its site, and is already partly removed. By a learned potential, the surface with 3 acac on its Ga atom and 3 F fewer is metastable by about 2.1 eV. Its own record lists a doubt.", "r²SCAN+rVV10": 0.89, "HSE06-D3(BJ)": 0.67, "rev-vdW-DF2": 0.8, "RPBE": 0.81, "ωB97M-V": 0.85}, {"member": "GaF₃(01-12) with one added GaF₃ unit", "note": "[Ga with 2 acac] + Sn(acac)₂ → [Ga with 3 acac] + SnF(acac).", "r²SCAN+rVV10": -0.35, "HSE06-D3(BJ)": -0.21, "rev-vdW-DF2": -0.11, "RPBE": 0.92, "ωB97M-V": -0.41}, {"member": "amorphous GaF₃", "note": "[Ga with 2 acac] + Sn(acac)₂ → [Ga with 3 acac] + SnF(acac). By a learned potential, the surface with 2 acac on its Ga atom and 2 F fewer is metastable by about 0.3 eV. Its own record lists a doubt.", "r²SCAN+rVV10": -0.01, "HSE06-D3(BJ)": -0.08, "rev-vdW-DF2": -0.07, "RPBE": 0.7, "ωB97M-V": -0.13}], "agreement": {"margin": 0.03, "all methods but RPBE": {"on_each_member's_sign": {"agree": 3, "disagree": 0, "too_close_to_tell": 1}, "on_each_pair's_order": {"agree": 5, "disagree": 1}}, "all methods": {"on_each_member's_sign": {"agree": 2, "disagree": 2}, "on_each_pair's_order": {"agree": 3, "disagree": 3}}, "HSE06-D3(BJ) against r²SCAN+rVV10": {"on_each_member's_sign": {"agree": 3, "disagree": 0, "too_close_to_tell": 1}, "on_each_pair's_order": {"agree": 5, "disagree": 0, "too_close_to_tell": 1}, "mean_difference": -0.05, "mean_absolute_difference_as_percent_of_the_mean_size": 22.4, "mean_absolute_difference_in_changes_between_members_as_percent_of_their_mean_size": 23.8}, "rev-vdW-DF2 against r²SCAN+rVV10": {"on_each_member's_sign": {"agree": 3, "disagree": 0, "too_close_to_tell": 1}, "on_each_pair's_order": {"agree": 5, "disagree": 0, "too_close_to_tell": 1}, "mean_difference": -0.0325, "mean_absolute_difference_as_percent_of_the_mean_size": 28.5, "mean_absolute_difference_in_changes_between_members_as_percent_of_their_mean_size": 30.5}, "ωB97M-V against r²SCAN+rVV10": {"on_each_member's_sign": {"agree": 3, "disagree": 0, "too_close_to_tell": 1}, "on_each_pair's_order": {"agree": 5, "disagree": 0, "too_close_to_tell": 1}, "mean_difference": -0.07, "mean_absolute_difference_as_percent_of_the_mean_size": 13.1, "mean_absolute_difference_in_changes_between_members_as_percent_of_their_mean_size": 5.2}, "RPBE against r²SCAN+rVV10": {"on_each_member's_sign": {"agree": 2, "disagree": 1, "too_close_to_tell": 1}, "on_each_pair's_order": {"agree": 3, "disagree": 2, "too_close_to_tell": 1}, "mean_difference": 0.505, "mean_absolute_difference_as_percent_of_the_mean_size": 101.9, "mean_absolute_difference_in_changes_between_members_as_percent_of_their_mean_size": 100.4}}}, {"quantity": "the energy of the whole removal from this site by that reagent, in eV", "methods_and_checks": ["A model of a step in thermal atomic layer etching. Materials and reagents are varied systematically, so this pair needn't be a known or workable etch. Each value is the energy of its equation's right side less the left, so a large positive one is a very unfavourable step. What isn't in square brackets is a gas. Each gas is the one written molecule, though some would condense or form dimers, as those of Al and Ga do strongly. Plane-wave PAW DFT, with no zero-point terms. Learned potentials proposed the structures, r²SCAN+rVV10 converged them, and any other method is a single point on those. RPBE has no dispersion term, so can put a state that dispersion binds, as it does a large adsorbed molecule, far too high. This sort missed our check against the temperatures at which chlorosilanes and TiCl₄ begin to etch fluoride powders, which tests only an order. Over 17 cases, the energy of an atom's whole removal from one flat face in r²SCAN+rVV10 put 28 of 38 like pairs (74%) in the measured order, where the mark was 75% and chance gives 50%. Those cases rest on seven slabs, and no other ligand or sort of surface was tested. With two or more ligands on the atom, one search alone can miss a far lower form. "], "members": [{"member": "GaF₃(01-12) at its fivefold site", "note": "[surface] + 3 Sn(acac)₂ → [vacancy] + Ga(acac)₃ + 3 SnF(acac). In r²SCAN+rVV10 the vacancy can heal by 1.1 eV.", "r²SCAN+rVV10": 2.79, "HSE06-D3(BJ)": 2.39, "rev-vdW-DF2": 2.05, "RPBE": 0.42, "ωB97M-V": 2.73}, {"member": "GaF₃(01-12) at its sixfold site", "note": "[surface] + 3 Sn(acac)₂ → [vacancy] + Ga(acac)₃ + 3 SnF(acac). In r²SCAN+rVV10 the vacancy can heal by 1.0 eV. Its own record lists a doubt.", "r²SCAN+rVV10": 2.7, "HSE06-D3(BJ)": 2.26, "rev-vdW-DF2": 1.94, "RPBE": 0.2, "ωB97M-V": 2.57}, {"member": "GaF₃(01-12) with one added GaF₃ unit", "note": "[surface] + 3 Sn(acac)₂ → [vacancy] + Ga(acac)₃ + 3 SnF(acac).", "r²SCAN+rVV10": 1.03, "HSE06-D3(BJ)": 0.64, "rev-vdW-DF2": 0.47, "RPBE": -0.92, "ωB97M-V": 0.98}, {"member": "amorphous GaF₃", "note": "[surface] + 3 Sn(acac)₂ → [vacancy] + Ga(acac)₃ + 3 SnF(acac). In r²SCAN+rVV10 the vacancy can heal by 0.1 eV. Its own record lists a doubt.", "r²SCAN+rVV10": 1.14, "HSE06-D3(BJ)": 0.93, "rev-vdW-DF2": 0.77, "RPBE": -0.18, "ωB97M-V": 1.17}], "agreement": {"margin": 0.03, "all methods but RPBE": {"on_each_member's_sign": {"agree": 4, "disagree": 0}, "on_each_pair's_order": {"agree": 6, "disagree": 0}}, "all methods": {"on_each_member's_sign": {"agree": 2, "disagree": 2}, "on_each_pair's_order": {"agree": 6, "disagree": 0}}, "HSE06-D3(BJ) against r²SCAN+rVV10": {"on_each_member's_sign": {"agree": 4, "disagree": 0}, "on_each_pair's_order": {"agree": 6, "disagree": 0}, "mean_difference": -0.36, "mean_absolute_difference_as_percent_of_the_mean_size": 18.8, "mean_absolute_difference_in_changes_between_members_as_percent_of_their_mean_size": 10.2}, "rev-vdW-DF2 against r²SCAN+rVV10": {"on_each_member's_sign": {"agree": 4, "disagree": 0}, "on_each_pair's_order": {"agree": 6, "disagree": 0}, "mean_difference": -0.608, "mean_absolute_difference_as_percent_of_the_mean_size": 31.7, "mean_absolute_difference_in_changes_between_members_as_percent_of_their_mean_size": 19.7}, "ωB97M-V against r²SCAN+rVV10": {"on_each_member's_sign": {"agree": 4, "disagree": 0}, "on_each_pair's_order": {"agree": 6, "disagree": 0}, "mean_difference": -0.0525, "mean_absolute_difference_as_percent_of_the_mean_size": 3.5, "mean_absolute_difference_in_changes_between_members_as_percent_of_their_mean_size": 7.2}, "RPBE against r²SCAN+rVV10": {"on_each_member's_sign": {"agree": 2, "disagree": 2}, "on_each_pair's_order": {"agree": 6, "disagree": 0}, "mean_difference": -2.04, "mean_absolute_difference_as_percent_of_the_mean_size": 106.3, "mean_absolute_difference_in_changes_between_members_as_percent_of_their_mean_size": 57.9}}}]}